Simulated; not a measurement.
{"formula": "BaY2S4", "space_group": "Cmcm", "property": "lattice thermal conductivity", "of": {"temperature_K": 600}, "method": {"name": "the phonons' Boltzmann equation with three-phonon, four-phonon and isotope scattering, and wave-like tunnelling between branches, on forces from r²SCAN+rVV10", "program": "The DFT code, phono3py 4.13 and FourPhonon 1.3, with our own scripts for the force constants", "known_error": "In our test of r²SCAN near 300 K on 44 crystals that are bonded in three dimensions, it lay typically 13% above single crystals' measured values and 50% above polycrystals', and one in ten was off by a factor of 2."}, "notes": ["The crystal is taken as perfectly ordered, and any mixing of its elements on one kind of site, as in a solid solution, would usually lower the conductivity, and greatly if their masses differ widely.", "The conductivity is a mean over directions, for the perfect lattice as it is at 0 K, whether or not that survives to this temperature.", "The force constants were fitted to the forces in 100 randomly displaced supercells, with Born charges found by perturbation theory with r²SCAN.", "The strongest bonds set the cubic forces' share, which says little of a loosely held atom.", "The carriers' medians are weighted by the heat that each mode carries, and that of the free path needn't be the product of the other two. These medians follow whichever modes still carry the heat, so more scattering can raise them.", "Branches are counted from the lowest at each wavevector.", "The phonons' mesh has 650 wavevectors, and a listed mode's share of the heat is that of all its equivalent wavevectors together. The modes nearest Γ also stand for the longer waves that the mesh misses, so their shares, and those of the lowest frequencies, depend on the mesh. The four-phonon rates are sampled at random, so the lifetime and share of a mode that is scattered mostly that way can be far off.", "Tunnelling between branches is in the conductivity, and is left out of the shares of the heat and of the medians.", "An element's sites are numbered in the order in which the structure lists them.", "Wavevectors q are in the reciprocal axes of the conventional cell.", "The remaining notes are on the crystal's structure and ground state.", "The gap in r²SCAN+rVV10 is typically 20 to 30% too narrow, by our tests."], "caution": "The crystal's structure or ground state is in some doubt; see the notes after the results.", "values": {"conductivity_W_per_m_K": 1.6, "conductivity_by_axis_W_per_m_K": {"a": 2.1, "b": 1.4, "c": 1.4}, "isotopically_pure_conductivity_W_per_m_K": 1.6, "conductivity_in_100_nm_grains_W_per_m_K": 1.3, "conductivity_by_axis_within_one_100_nm_grain_W_per_m_K": {"a": 1.8, "b": 0.99, "c": 1.1}, "frequency_below_which_heat_is_carried_in_100_nm_grains_cm-1": {"50%": 59, "90%": 167}, "percent_of_heat_by_the_lowest_three_branches_in_100_nm_grains": 44, "lattice_thermal_diffusivity_mm2_per_s": 1.0, "isochoric_heat_capacity_MJ_per_m3_K": 1.59, "heat_carriers": {"median_free_path_nm": 16, "median_speed_km_per_s": 2.5, "median_lifetime_ps": 5.6, "percent_of_heat_capacity_that_carries_half_the_heat": 0.85}, "frequency_below_which_heat_is_carried_cm-1": {"50%": 48, "90%": 154}, "percent_of_heat_by_frequency_cm-1": {"0 to 25": 24, "25 to 50": 30, "50 to 75": 14, "75 to 100": 12, "100 to 125": 6, "125 to 150": 4, "150 to 175": 4, "175 to 200": 1, "200 to 225": 1, "over 225": 5}, "percent_of_heat_by_branch": {"1": 19, "2": 18, "3": 19, "4": 5, "5": 7, "6": 4, "7 to 42": 29}, "modes_that_carry_the_most_heat": [{"branch": 3, "at": "q = (0, 1/5, 0)", "equivalent_wavevectors": 2, "frequency_cm-1": 25, "speed_km_per_s": 4.8, "lifetime_ps": 57, "percent_of_heat": 5.6}, {"branch": 3, "at": "q = (0, 0, 1/5)", "equivalent_wavevectors": 2, "frequency_cm-1": 24, "speed_km_per_s": 4.9, "lifetime_ps": 40, "percent_of_heat": 3.8}, {"branch": 3, "at": "q = (0, 1/5, 1/5)", "equivalent_wavevectors": 4, "frequency_cm-1": 36, "speed_km_per_s": 4.8, "lifetime_ps": 18, "percent_of_heat": 3.0}, {"branch": 2, "at": "q = (1/13, 1/5, 0)", "equivalent_wavevectors": 4, "frequency_cm-1": 23, "speed_km_per_s": 2.8, "lifetime_ps": 38, "percent_of_heat": 2.6}, {"branch": 2, "at": "q = (1/13, 1/5, 1/5)", "equivalent_wavevectors": 8, "frequency_cm-1": 28, "speed_km_per_s": 2.8, "lifetime_ps": 18, "percent_of_heat": 2.1}, {"branch": 4, "at": "q = (1/13, 1/5, 1/5)", "equivalent_wavevectors": 8, "frequency_cm-1": 50, "speed_km_per_s": 4.8, "lifetime_ps": 6.0, "percent_of_heat": 2.0}, {"branch": 1, "at": "q = (0, 1/5, 1/5)", "equivalent_wavevectors": 4, "frequency_cm-1": 16, "speed_km_per_s": 2.1, "lifetime_ps": 50, "percent_of_heat": 1.7}, {"branch": 1, "at": "q = (1/13, 0, 1/5)", "equivalent_wavevectors": 4, "frequency_cm-1": 24, "speed_km_per_s": 2.8, "lifetime_ps": 22, "percent_of_heat": 1.5}], "heat_capacity_weighted_anharmonic_linewidth_percent_of_frequency": 3.5, "cubic_forces_at_classical_thermal_displacements_percent_of_harmonic": 26, "four_phonon_percent_of_heat_carrying_phonons_scattering": 17, "tunnelling_percent_of_conductivity": 13}, "structure": {"cell": {"a": 4.026, "b": 13.143, "c": 13.567}, "sites": [["Ba", "4c", 0, 0.1108, 0.25], ["Y", "8f", 0, 0.3653, 0.0671], ["S", "4a", 0, 0, 0], ["S", "4c", 0, 0.4358, 0.25], ["S", "8f", 0, 0.2671, 0.6107]], "relaxed_in": "r²SCAN+rVV10", "starting_structure": "a calculated one from the Alexandria database"}, "ground_state": {"method": "r²SCAN+rVV10", "program": "dft", "energy_above_hull_meV_per_atom": 29, "magnetic_order": "none"}, "notes_on_the_results": {"notes": ["The conductivity would be 24% higher without four-phonon scattering, and unchanged in the relaxation-time approximation.", "Our own correction for the longest sound waves, which phono3py's mesh samples poorly, gives 11% of the conductivity.", "The grains' walls are taken to scatter every phonon. The conductivity in grains includes 0.21 W/(m K) of tunnelling, which was calculated again with the walls' scattering added to the modes' widths. The values by axis within one grain include tunnelling.", "Tunnelling isn't calculated again for the mean values without four-phonon scattering and with one isotope of each element, but is held at 0.20 W/(m K).", "By the fitted force constants, the lowest optical mode at Γ is 44 cm⁻¹, with 42% of its kinetic energy on Y, 39% on S (22% on S1 and 15% on S3) and 19% on Ba; and the lowest mode of the waves that double the cell, at q = (0, 0, 1/2), is 31 cm⁻¹, moving the atoms mostly along b, with 42% of its kinetic energy on Y, 29% on Ba and 29% on S (15% on S3). Under 40 cm⁻¹ the fit can be off by tens of cm⁻¹, and can hide a weak instability. A mode can be low because its atoms are heavy, so these shares needn't show which atom is held most loosely.", "A separate calculation of its harmonic spectrum, by frozen waves, found no imaginary mode at its own wavevectors.", "The remaining notes are on the crystal's structure and ground state.", "The crystal lies 29 meV per atom above another structure of this formula, one from the Materials Project in space group Pnma."]}, "run_times": {"this_property": ["Drawing of randomly displaced supercells: 1 s on 4 vCPUs (Intel Xeon).", "r²SCAN+rVV10 single point, 104 runs: from 10 s (70 atoms, 3 k-points) to 1.8 min (70 atoms, 16 k-points) on 16 vCPUs, summing to 40 min.", "r²SCAN DFPT permittivity and Born charges with their ground state (14 atoms, 48 k-points, further k-points of its own for the field's response): 45 s on 16 vCPUs (Intel Xeon).", "phono3py and FourPhonon, phonon Boltzmann transport with three-phonon scattering and randomly sampled four-phonon processes, after a fit of force constants to given forces (14 atoms, 650 three-phonon q-points): 3.5 min on 16 vCPUs (Intel Xeon).", "Together these used 12 vCPU-hours."]}}